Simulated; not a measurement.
{"formula": "SrCuGaAl", "space_group": "R3m", "property": "electric field gradients and quadrupole couplings", "method": {"name": "r²SCAN", "program": "dft", "known_error": "In our tests on 74 crystals, 83 quadrupole couplings of various elements lay typically 10% from the measured ones, and within 25% four times in five, though small ones can be far off."}, "notes": ["The gradients are for atoms at rest. Vzz is the tensor's principal value of largest size. A coupling is the size of eQVzz/h, for the isotope's tabulated quadrupole moment Q (Stone, IAEA, INDC(NDS)-0833, 2021)."], "caution": "Some of these results are doubtful; see the notes after them.", "values": {"sites": {"Sr": {"Vzz_1e21_V_per_m2": -3.55, "asymmetry": 0.0, "isotope": "87Sr", "quadrupole_coupling_size_MHz": 26.1, "highest_NQR_line_MHz": 4.36}, "Cu": {"Vzz_1e21_V_per_m2": 2.09, "asymmetry": 0.0, "Vzz_axis": "along c", "isotope": "63Cu", "quadrupole_coupling_size_MHz": 11.1, "highest_NQR_line_MHz": 5.56}, "Ga": {"Vzz_1e21_V_per_m2": 2.13, "asymmetry": 0.0, "isotope": "69Ga", "quadrupole_coupling_size_MHz": 8.82, "highest_NQR_line_MHz": 4.41}, "Al": {"Vzz_1e21_V_per_m2": 2.33, "asymmetry": 0.0, "isotope": "27Al", "quadrupole_coupling_size_MHz": 8.25, "highest_NQR_line_MHz": 2.47}}}, "structure": {"cell": {"a": 4.257, "c": 16.995}, "sites": [["Sr", "3a", 0, 0, 0], ["Cu", "3a", 0, 0, 0.1867], ["Ga", "3a", 0, 0, 0.7964], ["Al", "3a", 0, 0, 0.5231]], "relaxed_in": "r²SCAN", "starting_structure": "a calculated one from the Alexandria database"}, "ground_state": {"method": "r²SCAN", "program": "dft", "energy_above_hull_meV_per_atom": 92, "magnetic_order": "none"}, "notes_on_the_results": {"notes": ["By Löwdin's projections, Cu's d orbitals hold 9.72 electrons, and dxy + dx²−y² − (dxz + dyz)/2 − dz² is −0.08, with z along the axis of Vzz. These counts move charge from anions to cations, so they compare only between sites with like neighbours, and to about 0.03 electron. A positive imbalance makes Vzz more positive, but uneven p orbitals, which aren't counted, often outweigh it.", "At Sr, Ga and Al, a coarser mesh of k-points may change the gradient by up to a quarter, or by 0.04 × 10²¹ V/m² where it is small."]}, "run_times": {"this_property": ["r²SCAN single point with electric field gradients, 2 runs (4 atoms): 15 s (5,324 k-points) and 30 s (12,544 k-points) on 16 vCPUs (AMD EPYC).", "r²SCAN single point (4 atoms, 2,560 k-points): 35 s on 4 vCPUs (AMD EPYC).", "Together these used 14 vCPU-minutes."]}}